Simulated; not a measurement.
{"material": "amorphous Lu₀.₆Sr₀.₄O₀.₇₉N₀.₃₄ on GaN", "family": "amorphous insulators on GaN and silicon carbide", "design": {"channel": "GaN", "host": "Lu", "guest": "Sr", "share": 0.4, "nitrogen": 0.3}, "what": "one periodic stack of partly crystallised Lu₀.₆Sr₀.₄O₀.₇₉N₀.₃₄ and GaN(0001), with two interfaces", "formula": "Ga120Lu30Sr20H18N140O44", "method": "Quenched from the melt with the learned potential PET-MAD, and partly relaxed in r²SCAN with the channel's inner planes held. The barriers use this stack's line-up, HSE06 edges for the channel, and dielectric-dependent PBE0 edges for the vibrating glass. The channel is two mirrored halves, whose backs are capped with hydrogen and face each other across a gap.", "check_against_measurements": {"summary": "Barriers for holes were compared with 18 photoemission values from three groups, mostly of simple oxides on GaN. A change of insulator within one group's values was 0.63 eV off, against 1.03 eV for predicting no change, but among the metal oxides alone it was hardly better than predicting no change. Barriers for electrons failed the same check (1.6 eV off, no better than no change), and oxynitrides, the interface's own dipole and the other properties are unchecked.", "properties": {"barrier for holes": {"bar": "missed, with an error in a change of 0.63 eV, where 0.5 was allowed and predicting no change gives 1.03", "least_change_taken_as_resolved": "0.65 eV"}}, "failed": {"barrier for electrons": "an error in a change of 1.63 eV, against a bar of 0.50 and 1.60 for predicting no change"}}, "known_limit": "Against 12 measured cases on GaN and SiC, ten of this method's conduction edges were within about 0.8 eV, as often high as low. MgO's was about 3 eV too low, and that of an oxide of Al and Ti 1.5 eV too high. So a change in the barrier for electrons between insulators was no better than predicting none.", "caveats": ["By our own rule, a cell is partly crystallised if its cations' strongest Bragg peak is over half a perfect crystal's. Glassy ones have 0.15 to 0.4 of it, and some lie between.", "The hybrid's gaps of these glasses can miss those of real films by about 2 eV either way. Silica's is 9.9 eV against a measured 8.9 (Afanas'ev and Stesmans, 2000), and MgO's barriers on GaN are 2.3 eV for holes and 0.1 for electrons, against a measured 1.2 and 2.8 (Supardan and colleagues, 2019)."], "caution": "Some of these results are doubtful; see the notes after them.", "quench_ps": 13.8, "partly_crystallised": true, "strongest_bragg_peak_of_the_cations": 0.553, "barriers_ev": {"electrons": 0.535, "holes": -0.66}, "r2scan_gap_at_one_k_point_ev": 1.148, "largest_force_left_ev_angstrom": 0.197, "structure_from_learned_potential": {"lattice_angstrom": [[9.567, 5.524, 0.0], [-9.567, 5.524, 0.0], [0.0, 0.0, 48.678]], "sites_fractional": [["Ga", 0.0002, 0.4993, 0.5685], ["Ga", 0.1561, 0.8283, 0.5779], ["Ga", 0.006, 0.0036, 0.5771], ["Ga", 0.1507, 0.3343, 0.5788], ["Ga", 0.3346, 0.658, 0.5813], ["Ga", 0.3391, 0.1965, 0.5768], ["Ga", 0.5244, 0.5194, 0.5781], ["Ga", 0.6666, 0.8415, 0.5671], ["Ga", 0.4852, 0.0065, 0.5788], ["Ga", 0.6761, 0.3365, 0.5779], ["Ga", 0.8139, 0.665, 0.5765], ["Ga", 0.822, 0.1584, 0.5775], ["N", 0.1724, 0.6675, 0.5649], ["N", 0.3203, 0.0075, 0.5648], ["N", 0.1647, 0.1754, 0.5635], ["N", 0.3373, 0.4959, 0.5657], ["N", 0.4934, 0.8377, 0.5663], ["N", 0.5142, 0.3465, 0.5642], ["N", 0.6633, 0.6768, 0.558], ["N", 0.8395, 0.0043, 0.5625], ["N", 0.6588, 0.1636, 0.5639], ["N", 0.8348, 0.5061, 0.5632], ["N", 0.9899, 0.8284, 0.5641], ["N", 0.9854, 0.3259, 0.5614], ["Ga", 0.1699, 0.6691, 0.5229], ["Ga", 0.3313, 0.0017, 0.5241], ["Ga", 0.1669, 0.1681, 0.5234], ["Ga", 0.3344, 0.499, 0.5247], ["Ga", 0.496, 0.8336, 0.5231], ["Ga", 0.5019, 0.3351, 0.5234], ["Ga", 0.6659, 0.6655, 0.5199], ["Ga", 0.837, 0.0028, 0.5219], ["Ga", 0.6657, 0.1663, 0.5236], ["Ga", 0.8313, 0.5003, 0.5223], ["Ga", 0.9984, 0.8327, 0.5236], ["Ga", 0.999, 0.3304, 0.5217], ["N", 0.0, 0.5, 0.5099], ["N", 0.1667, 0.8333, 0.5099], ["N", 0.0, 0.0, 0.5099], ["N", 0.1667, 0.3333, 0.5099], ["N", 0.3333, 0.6667, 0.5099], ["N", 0.3333, 0.1667, 0.5099], ["N", 0.5, 0.5, 0.5099], ["N", 0.6667, 0.8333, 0.5099], ["N", 0.5, 0.0, 0.5099], ["N", 0.6667, 0.3333, 0.5099], ["N", 0.8333, 0.6667, 0.5099], ["N", 0.8333, 0.1667, 0.5099], ["Ga", 0.0, 0.5, 0.4697], ["Ga", 0.1667, 0.8333, 0.4697], ["Ga", 0.0, 0.0, 0.4697], ["Ga", 0.1667, 0.3333, 0.4697], ["Ga", 0.3333, 0.6667, 0.4697], ["Ga", 0.3333, 0.1667, 0.4697], ["Ga", 0.5, 0.5, 0.4697], ["Ga", 0.6667, 0.8333, 0.4697], ["Ga", 0.5, 0.0, 0.4697], ["Ga", 0.6667, 0.3333, 0.4697], ["Ga", 0.8333, 0.6667, 0.4697], ["Ga", 0.8333, 0.1667, 0.4697], ["N", 0.1667, 0.6667, 0.4565], ["N", 0.3333, 1.0, 0.4565], ["N", 0.1667, 0.1667, 0.4565], ["N", 0.3333, 0.5, 0.4565], ["N", 0.5, 0.8333, 0.4565], ["N", 0.5, 0.3333, 0.4565], ["N", 0.6667, 0.6667, 0.4565], ["N", 0.8333, 1.0, 0.4565], ["N", 0.6667, 0.1667, 0.4565], ["N", 0.8333, 0.5, 0.4565], ["N", 0.0, 0.8333, 0.4565], ["N", 1.0, 0.3333, 0.4565], ["Ga", 0.1667, 0.6667, 0.4163], ["Ga", 0.3333, 1.0, 0.4163], ["Ga", 0.1667, 0.1667, 0.4163], ["Ga", 0.3333, 0.5, 0.4163], ["Ga", 0.5, 0.8333, 0.4163], ["Ga", 0.5, 0.3333, 0.4163], ["Ga", 0.6667, 0.6667, 0.4163], ["Ga", 0.8333, 1.0, 0.4163], ["Ga", 0.6667, 0.1667, 0.4163], ["Ga", 0.8333, 0.5, 0.4163], ["Ga", 0.0, 0.8333, 0.4163], ["Ga", 1.0, 0.3333, 0.4163], ["N", 0.0, 0.5, 0.4032], ["N", 0.1667, 0.8333, 0.4032], ["N", 0.0, 0.0, 0.4032], ["N", 0.1667, 0.3333, 0.4032], ["N", 0.3333, 0.6667, 0.4032], ["N", 0.3333, 0.1667, 0.4032], ["N", 0.5, 0.5, 0.4032], ["N", 0.6667, 0.8333, 0.4032], ["N", 0.5, 0.0, 0.4032], ["N", 0.6667, 0.3333, 0.4032], ["N", 0.8333, 0.6667, 0.4032], ["N", 0.8333, 0.1667, 0.4032], ["Ga", 0.0, 0.5, 0.363], ["Ga", 0.1667, 0.8333, 0.363], ["Ga", 0.0, 0.0, 0.363], ["Ga", 0.1667, 0.3333, 0.363], ["Ga", 0.3333, 0.6667, 0.363], ["Ga", 0.3333, 0.1667, 0.363], ["Ga", 0.5, 0.5, 0.363], ["Ga", 0.6667, 0.8333, 0.363], ["Ga", 0.5, 0.0, 0.363], ["Ga", 0.6667, 0.3333, 0.363], ["Ga", 0.8333, 0.6667, 0.363], ["Ga", 0.8333, 0.1667, 0.363], ["N", 0.1667, 0.6667, 0.3498], ["N", 0.3333, 1.0, 0.3498], ["N", 0.1667, 0.1667, 0.3498], ["N", 0.3333, 0.5, 0.3498], ["N", 0.5, 0.8333, 0.3498], ["N", 0.5, 0.3333, 0.3498], ["N", 0.6667, 0.6667, 0.3498], ["N", 0.8333, 1.0, 0.3498], ["N", 0.6667, 0.1667, 0.3498], ["N", 0.8333, 0.5, 0.3498], ["N", 0.0, 0.8333, 0.3498], ["N", 1.0, 0.3333, 0.3498], ["H", 0.3333, 1.0, 0.3289], ["H", 0.1667, 0.1667, 0.3289], ["H", 0.3333, 0.5, 0.3289], ["H", 0.5, 0.8333, 0.3289], ["H", 0.6667, 0.6667, 0.3289], ["H", 0.6667, 0.1667, 0.3289], ["H", 0.8333, 0.5, 0.3289], ["H", 0.0, 0.8333, 0.3289], ["H", 1.0, 0.3333, 0.3289], ["Ga", 0.0102, 0.4963, 0.9939], ["Ga", 0.1709, 0.8407, 0.9998], ["Ga", 0.0017, 0.0007, 0.0055], ["Ga", 0.1639, 0.3221, 0.9978], ["Ga", 0.3353, 0.6673, 0.0093], ["Ga", 0.3445, 0.1693, 0.9991], ["Ga", 0.4988, 0.5051, 0.9967], ["Ga", 0.6751, 0.833, 0.9975], ["Ga", 0.5006, 0.9933, 0.0001], ["Ga", 0.6669, 0.3337, 0.0093], ["Ga", 0.8265, 0.6569, 0.9978], ["Ga", 0.8358, 0.1713, 0.999], ["N", 0.1664, 0.6689, 0.0123], ["N", 0.3395, 0.0019, 0.0136], ["N", 0.1745, 0.1617, 0.0139], ["N", 0.3299, 0.4949, 0.0125], ["N", 0.5072, 0.8317, 0.0142], ["N", 0.5022, 0.3418, 0.0136], ["N", 0.6656, 0.6626, 0.0126], ["N", 0.8365, 0.0053, 0.0133], ["N", 0.6653, 0.1634, 0.0134], ["N", 0.8417, 0.4983, 0.0121], ["N", 0.9947, 0.8272, 0.0119], ["N", 0.0035, 0.3335, 0.0125], ["Ga", 0.1636, 0.6662, 0.0536], ["Ga", 0.3342, 0.0007, 0.0534], ["Ga", 0.1685, 0.1672, 0.0539], ["Ga", 0.333, 0.4964, 0.0537], ["Ga", 0.5034, 0.8353, 0.0544], ["Ga", 0.4977, 0.3347, 0.0541], ["Ga", 0.6662, 0.6659, 0.0525], ["Ga", 0.8326, 0.0007, 0.0537], ["Ga", 0.6669, 0.1641, 0.0543], ["Ga", 0.8378, 0.5029, 0.0534], ["Ga", 0.9989, 0.8314, 0.0534], ["Ga", 0.0007, 0.334, 0.0523], ["N", 0.0, 0.5, 0.0665], ["N", 0.1667, 0.8333, 0.0665], ["N", 0.0, 0.0, 0.0665], ["N", 0.1667, 0.3333, 0.0665], ["N", 0.3333, 0.6667, 0.0665], ["N", 0.3333, 0.1667, 0.0665], ["N", 0.5, 0.5, 0.0665], ["N", 0.6667, 0.8333, 0.0665], ["N", 0.5, 0.0, 0.0665], ["N", 0.6667, 0.3333, 0.0665], ["N", 0.8333, 0.6667, 0.0665], ["N", 0.8333, 0.1667, 0.0665], ["Ga", 0.0, 0.5, 0.1067], ["Ga", 0.1667, 0.8333, 0.1067], ["Ga", 0.0, 0.0, 0.1067], ["Ga", 0.1667, 0.3333, 0.1067], ["Ga", 0.3333, 0.6667, 0.1067], ["Ga", 0.3333, 0.1667, 0.1067], ["Ga", 0.5, 0.5, 0.1067], ["Ga", 0.6667, 0.8333, 0.1067], ["Ga", 0.5, 0.0, 0.1067], ["Ga", 0.6667, 0.3333, 0.1067], ["Ga", 0.8333, 0.6667, 0.1067], ["Ga", 0.8333, 0.1667, 0.1067], ["N", 0.1667, 0.6667, 0.1199], ["N", 0.3333, 1.0, 0.1199], ["N", 0.1667, 0.1667, 0.1199], ["N", 0.3333, 0.5, 0.1199], ["N", 0.5, 0.8333, 0.1199], ["N", 0.5, 0.3333, 0.1199], ["N", 0.6667, 0.6667, 0.1199], ["N", 0.8333, 1.0, 0.1199], ["N", 0.6667, 0.1667, 0.1199], ["N", 0.8333, 0.5, 0.1199], ["N", 0.0, 0.8333, 0.1199], ["N", 1.0, 0.3333, 0.1199], ["Ga", 0.1667, 0.6667, 0.1601], ["Ga", 0.3333, 1.0, 0.1601], ["Ga", 0.1667, 0.1667, 0.1601], ["Ga", 0.3333, 0.5, 0.1601], ["Ga", 0.5, 0.8333, 0.1601], ["Ga", 0.5, 0.3333, 0.1601], ["Ga", 0.6667, 0.6667, 0.1601], ["Ga", 0.8333, 1.0, 0.1601], ["Ga", 0.6667, 0.1667, 0.1601], ["Ga", 0.8333, 0.5, 0.1601], ["Ga", 0.0, 0.8333, 0.1601], ["Ga", 1.0, 0.3333, 0.1601], ["N", 0.0, 0.5, 0.1732], ["N", 0.1667, 0.8333, 0.1732], ["N", 0.0, 0.0, 0.1732], ["N", 0.1667, 0.3333, 0.1732], ["N", 0.3333, 0.6667, 0.1732], ["N", 0.3333, 0.1667, 0.1732], ["N", 0.5, 0.5, 0.1732], ["N", 0.6667, 0.8333, 0.1732], ["N", 0.5, 0.0, 0.1732], ["N", 0.6667, 0.3333, 0.1732], ["N", 0.8333, 0.6667, 0.1732], ["N", 0.8333, 0.1667, 0.1732], ["Ga", 0.0, 0.5, 0.2134], ["Ga", 0.1667, 0.8333, 0.2134], ["Ga", 0.0, 0.0, 0.2134], ["Ga", 0.1667, 0.3333, 0.2134], ["Ga", 0.3333, 0.6667, 0.2134], ["Ga", 0.3333, 0.1667, 0.2134], ["Ga", 0.5, 0.5, 0.2134], ["Ga", 0.6667, 0.8333, 0.2134], ["Ga", 0.5, 0.0, 0.2134], ["Ga", 0.6667, 0.3333, 0.2134], ["Ga", 0.8333, 0.6667, 0.2134], ["Ga", 0.8333, 0.1667, 0.2134], ["N", 0.1667, 0.6667, 0.2266], ["N", 0.3333, 1.0, 0.2266], ["N", 0.1667, 0.1667, 0.2266], ["N", 0.3333, 0.5, 0.2266], ["N", 0.5, 0.8333, 0.2266], ["N", 0.5, 0.3333, 0.2266], ["N", 0.6667, 0.6667, 0.2266], ["N", 0.8333, 1.0, 0.2266], ["N", 0.6667, 0.1667, 0.2266], ["N", 0.8333, 0.5, 0.2266], ["N", 0.0, 0.8333, 0.2266], ["N", 1.0, 0.3333, 0.2266], ["H", 0.3333, 1.0, 0.2475], ["H", 0.1667, 0.1667, 0.2475], ["H", 0.3333, 0.5, 0.2475], ["H", 0.5, 0.8333, 0.2475], ["H", 0.6667, 0.6667, 0.2475], ["H", 0.6667, 0.1667, 0.2475], ["H", 0.8333, 0.5, 0.2475], ["H", 0.0, 0.8333, 0.2475], ["H", 1.0, 0.3333, 0.2475], ["O", 0.0344, 0.0164, 0.6152], ["N", 0.5347, 0.6707, 0.7858], ["O", 0.7949, 0.5461, 0.6663], ["O", 0.1857, 0.9838, 0.6692], ["O", 0.8547, 0.1111, 0.9062], ["N", 0.2032, 0.4073, 0.9063], ["Sr", 0.9568, 0.4515, 0.6393], ["Lu", 0.3278, 0.3083, 0.9363], ["N", 0.1488, 0.2627, 0.6684], ["Lu", 0.9641, 0.1466, 0.6387], ["O", 0.5535, 0.9361, 0.6675], ["N", 0.703, 0.8428, 0.9606], ["Lu", 0.8346, 0.9239, 0.8833], ["O", 0.3347, 0.8324, 0.7273], ["N", 0.157, 0.2725, 0.9614], ["N", 0.8321, 0.2234, 0.6686], ["O", 0.8405, 0.4158, 0.8916], ["Lu", 0.6762, 0.6722, 0.9355], ["O", 0.0443, 0.0505, 0.8678], ["Lu", 0.0294, 0.9937, 0.8235], ["Sr", 0.3023, 0.6183, 0.9406], ["O", 0.8455, 0.9429, 0.6663], ["O", 0.953, 0.4377, 0.7113], ["Lu", 0.0179, 0.3013, 0.937], ["Sr", 0.0221, 0.699, 0.9359], ["Lu", 0.7387, 0.3429, 0.6965], ["O", 0.4992, 0.9638, 0.9629], ["Sr", 0.4072, 0.0137, 0.6934], ["N", 0.09, 0.3449, 0.6148], ["N", 0.2772, 0.4479, 0.7239], ["Lu", 0.1844, 0.2572, 0.7564], ["O", 0.4757, 0.5139, 0.9582], ["O", 0.182, 0.8784, 0.9632], ["Sr", 0.3895, 0.3283, 0.8137], ["O", 0.7992, 0.6078, 0.9606], ["Sr", 0.8146, 0.1998, 0.7549], ["O", 0.4481, 0.0309, 0.6155], ["O", 0.7723, 0.3838, 0.7699], ["O", 0.5882, 0.7726, 0.7258], ["Sr", 0.3776, 0.3162, 0.6954], ["Sr", 0.4735, 0.8928, 0.8827], ["Lu", 0.4886, 0.8546, 0.7573], ["O", 0.3554, 0.2628, 0.6152], ["Sr", 0.924, 0.7871, 0.6389], ["O", 0.4022, 0.345, 0.7648], ["Sr", 0.477, 0.5523, 0.8723], ["O", 0.9309, 0.1137, 0.7207], ["Lu", 0.3707, 0.6694, 0.8116], ["O", 0.594, 0.1159, 0.8503], ["N", 0.0361, 0.4969, 0.9554], ["O", 0.6106, 0.8004, 0.9029], ["O", 0.2159, 0.955, 0.8335], ["O", 0.4938, 0.1796, 0.7946], ["Lu", 0.6121, 0.4392, 0.6398], ["Lu", 0.0755, 0.7296, 0.8173], ["O", 0.3582, 0.6293, 0.618], ["Lu", 0.7224, 0.6943, 0.8132], ["Lu", 0.6815, 0.9983, 0.9389], ["O", 0.4853, 0.8494, 0.8355], ["Lu", 0.6394, 0.1372, 0.639], ["N", 0.616, 0.1599, 0.7241], ["Sr", 0.3783, 0.6743, 0.6957], ["O", 0.349, 0.3037, 0.8621], ["N", 0.5097, 0.5427, 0.6635], ["O", 0.8141, 0.1866, 0.9613], ["N", 0.6929, 0.6141, 0.6088], ["Lu", 0.1565, 0.2761, 0.8688], ["Sr", 0.7248, 0.3608, 0.9406], ["Sr", 0.0179, 0.5414, 0.7569], ["O", 0.1316, 0.8186, 0.6154], ["Sr", 0.7501, 0.3621, 0.8175], ["O", 0.904, 0.8146, 0.7137], ["N", 0.8926, 0.2187, 0.8414], ["O", 0.7213, 0.3409, 0.6154], ["Sr", 0.5056, 0.2522, 0.881], ["N", 0.7876, 0.8761, 0.839], ["O", 0.5539, 0.246, 0.6658], ["Lu", 0.0616, 0.3447, 0.8112], ["O", 0.011, 0.5181, 0.8101], ["O", 0.2647, 0.8024, 0.9103], ["Sr", 0.0979, 0.536, 0.8721], ["O", 0.8684, 0.7677, 0.9031], ["N", 0.6652, 0.5203, 0.841], ["Lu", 0.291, 0.4093, 0.6354], ["N", 0.9464, 0.798, 0.7951], ["Lu", 0.7766, 0.2089, 0.8787], ["Lu", 0.0436, 0.0129, 0.6958], ["Sr", 0.5883, 0.7708, 0.6354], ["O", 0.0558, 0.3524, 0.7669], ["O", 0.7702, 0.0852, 0.6129], ["Sr", 0.15, 0.9225, 0.8825], ["O", 0.6789, 0.9942, 0.7809], ["Lu", 0.4845, 0.5437, 0.747], ["N", 0.6206, 0.4716, 0.7232], ["O", 0.0118, 0.689, 0.8597], ["Sr", 0.1981, 0.9194, 0.7554], ["O", 0.5876, 0.1114, 0.9116], ["N", 0.302, 0.8074, 0.7897], ["Lu", 0.5724, 0.2927, 0.7544], ["O", 0.4127, 0.2004, 0.9632], ["N", 0.1261, 0.1808, 0.7998], ["O", 0.1986, 0.1035, 0.7284], ["N", 0.2459, 0.4807, 0.8378], ["Lu", 0.7395, 0.027, 0.6916], ["Lu", 0.254, 0.0339, 0.6291], ["Lu", 0.8007, 0.5816, 0.8767], ["O", 0.6122, 0.4817, 0.9064], ["Lu", 0.3629, 0.0111, 0.9393], ["O", 0.3074, 0.1269, 0.9114], ["Lu", 0.0591, 0.3256, 0.7025], ["Lu", 0.7094, 0.0073, 0.8244], ["Sr", 0.8202, 0.874, 0.7545], ["Lu", 0.7115, 0.6398, 0.6955], ["Lu", 0.4111, 0.996, 0.8176]]}, "structure_after_r2scan": {"lattice_angstrom": [[9.567, 5.524, 0.0], [-9.567, 5.524, 0.0], [0.0, 0.0, 48.678]], "sites_fractional": [["Ga", 0.0122, 0.4855, 0.5781], ["Ga", 0.155, 0.8264, 0.5786], ["Ga", 0.0065, 0.0053, 0.5775], ["Ga", 0.1506, 0.3386, 0.5769], ["Ga", 0.3364, 0.6641, 0.5803], ["Ga", 0.3403, 0.1982, 0.5768], ["Ga", 0.5249, 0.5203, 0.5779], ["Ga", 0.6676, 0.8378, 0.568], ["Ga", 0.4846, 0.0077, 0.5785], ["Ga", 0.6795, 0.3388, 0.5779], ["Ga", 0.8163, 0.6621, 0.5771], ["Ga", 0.8211, 0.1575, 0.5765], ["N", 0.1711, 0.6661, 0.5654], ["N", 0.3188, 0.0074, 0.5646], ["N", 0.1661, 0.1776, 0.5636], ["N", 0.3392, 0.4996, 0.5652], ["N", 0.4973, 0.8406, 0.5654], ["N", 0.5156, 0.3476, 0.5641], ["N", 0.6664, 0.6749, 0.5579], ["N", 0.8386, 0.0017, 0.5626], ["N", 0.6577, 0.1642, 0.5636], ["N", 0.8454, 0.5057, 0.5651], ["N", 0.991, 0.8303, 0.5645], ["N", 0.9829, 0.3192, 0.5598], ["Ga", 0.1669, 0.6663, 0.5244], ["Ga", 0.3303, 0.001, 0.5242], ["Ga", 0.1667, 0.1686, 0.5235], ["Ga", 0.3349, 0.4998, 0.5245], ["Ga", 0.4965, 0.834, 0.5233], ["Ga", 0.5028, 0.3355, 0.5236], ["Ga", 0.6665, 0.6656, 0.52], ["Ga", 0.8368, 0.0028, 0.5223], ["Ga", 0.6655, 0.1666, 0.5236], ["Ga", 0.836, 0.5006, 0.5244], ["Ga", 0.9983, 0.8325, 0.5241], ["Ga", 0.9982, 0.3321, 0.5216], ["N", 0.0, 0.5, 0.5099], ["N", 0.1667, 0.8333, 0.5099], ["N", 0.0, 0.0, 0.5099], ["N", 0.1667, 0.3333, 0.5099], ["N", 0.3333, 0.6667, 0.5099], ["N", 0.3333, 0.1667, 0.5099], ["N", 0.5, 0.5, 0.5099], ["N", 0.6667, 0.8333, 0.5099], ["N", 0.5, 0.0, 0.5099], ["N", 0.6667, 0.3333, 0.5099], ["N", 0.8333, 0.6667, 0.5099], ["N", 0.8333, 0.1667, 0.5099], ["Ga", 0.0, 0.5, 0.4697], ["Ga", 0.1667, 0.8333, 0.4697], ["Ga", 0.0, 0.0, 0.4697], ["Ga", 0.1667, 0.3333, 0.4697], ["Ga", 0.3333, 0.6667, 0.4697], ["Ga", 0.3333, 0.1667, 0.4697], ["Ga", 0.5, 0.5, 0.4697], ["Ga", 0.6667, 0.8333, 0.4697], ["Ga", 0.5, 0.0, 0.4697], ["Ga", 0.6667, 0.3333, 0.4697], ["Ga", 0.8333, 0.6667, 0.4697], ["Ga", 0.8333, 0.1667, 0.4697], ["N", 0.1667, 0.6667, 0.4565], ["N", 0.3333, 1.0, 0.4565], ["N", 0.1667, 0.1667, 0.4565], ["N", 0.3333, 0.5, 0.4565], ["N", 0.5, 0.8333, 0.4565], ["N", 0.5, 0.3333, 0.4565], ["N", 0.6667, 0.6667, 0.4565], ["N", 0.8333, 1.0, 0.4565], ["N", 0.6667, 0.1667, 0.4565], ["N", 0.8333, 0.5, 0.4565], ["N", 0.0, 0.8333, 0.4565], ["N", 1.0, 0.3333, 0.4565], ["Ga", 0.1667, 0.6667, 0.4163], ["Ga", 0.3333, 1.0, 0.4163], ["Ga", 0.1667, 0.1667, 0.4163], ["Ga", 0.3333, 0.5, 0.4163], ["Ga", 0.5, 0.8333, 0.4163], ["Ga", 0.5, 0.3333, 0.4163], ["Ga", 0.6667, 0.6667, 0.4163], ["Ga", 0.8333, 1.0, 0.4163], ["Ga", 0.6667, 0.1667, 0.4163], ["Ga", 0.8333, 0.5, 0.4163], ["Ga", 0.0, 0.8333, 0.4163], ["Ga", 1.0, 0.3333, 0.4163], ["N", 0.0, 0.5, 0.4032], ["N", 0.1667, 0.8333, 0.4032], ["N", 0.0, 0.0, 0.4032], ["N", 0.1667, 0.3333, 0.4032], ["N", 0.3333, 0.6667, 0.4032], ["N", 0.3333, 0.1667, 0.4032], ["N", 0.5, 0.5, 0.4032], ["N", 0.6667, 0.8333, 0.4032], ["N", 0.5, 0.0, 0.4032], ["N", 0.6667, 0.3333, 0.4032], ["N", 0.8333, 0.6667, 0.4032], ["N", 0.8333, 0.1667, 0.4032], ["Ga", 0.0, 0.5, 0.363], ["Ga", 0.1667, 0.8333, 0.363], ["Ga", 0.0, 0.0, 0.363], ["Ga", 0.1667, 0.3333, 0.363], ["Ga", 0.3333, 0.6667, 0.363], ["Ga", 0.3333, 0.1667, 0.363], ["Ga", 0.5, 0.5, 0.363], ["Ga", 0.6667, 0.8333, 0.363], ["Ga", 0.5, 0.0, 0.363], ["Ga", 0.6667, 0.3333, 0.363], ["Ga", 0.8333, 0.6667, 0.363], ["Ga", 0.8333, 0.1667, 0.363], ["N", 0.1667, 0.6667, 0.3498], ["N", 0.3333, 1.0, 0.3498], ["N", 0.1667, 0.1667, 0.3498], ["N", 0.3333, 0.5, 0.3498], ["N", 0.5, 0.8333, 0.3498], ["N", 0.5, 0.3333, 0.3498], ["N", 0.6667, 0.6667, 0.3498], ["N", 0.8333, 1.0, 0.3498], ["N", 0.6667, 0.1667, 0.3498], ["N", 0.8333, 0.5, 0.3498], ["N", 0.0, 0.8333, 0.3498], ["N", 1.0, 0.3333, 0.3498], ["H", 0.3333, 1.0, 0.3289], ["H", 0.1667, 0.1667, 0.3289], ["H", 0.3333, 0.5, 0.3289], ["H", 0.5, 0.8333, 0.3289], ["H", 0.6667, 0.6667, 0.3289], ["H", 0.6667, 0.1667, 0.3289], ["H", 0.8333, 0.5, 0.3289], ["H", 0.0, 0.8333, 0.3289], ["H", 1.0, 0.3333, 0.3289], ["Ga", 0.0118, 0.4927, 0.9943], ["Ga", 0.1653, 0.8382, 0.9997], ["Ga", 0.0149, 0.0259, 0.9958], ["Ga", 0.1593, 0.3135, 0.9986], ["Ga", 0.3349, 0.6672, 0.0082], ["Ga", 0.3473, 0.1666, 0.0001], ["Ga", 0.4967, 0.5012, 0.9968], ["Ga", 0.6792, 0.8323, 0.9977], ["Ga", 0.4983, 0.9895, 0.0005], ["Ga", 0.6703, 0.3362, 0.0092], ["Ga", 0.8276, 0.6586, 0.9972], ["Ga", 0.8303, 0.1667, 0.9991], ["N", 0.1658, 0.668, 0.0125], ["N", 0.337, 0.9967, 0.0138], ["N", 0.1828, 0.1649, 0.0153], ["N", 0.3265, 0.4926, 0.0118], ["N", 0.508, 0.8295, 0.0144], ["N", 0.5044, 0.3409, 0.0137], ["N", 0.6643, 0.659, 0.0126], ["N", 0.8408, 0.0064, 0.0123], ["N", 0.6623, 0.1626, 0.0136], ["N", 0.8448, 0.5, 0.0124], ["N", 0.9938, 0.8369, 0.01], ["N", 0.0004, 0.3284, 0.0128], ["Ga", 0.1637, 0.6667, 0.0533], ["Ga", 0.3333, 0.9998, 0.0533], ["Ga", 0.1675, 0.1652, 0.0538], ["Ga", 0.3322, 0.496, 0.0533], ["Ga", 0.5034, 0.8346, 0.0542], ["Ga", 0.4977, 0.3344, 0.054], ["Ga", 0.6664, 0.6656, 0.0523], ["Ga", 0.8355, 0.0011, 0.0522], ["Ga", 0.6667, 0.1639, 0.0542], ["Ga", 0.8384, 0.5037, 0.0532], ["Ga", 0.9979, 0.8351, 0.0513], ["Ga", 0.0001, 0.3331, 0.0524], ["N", 0.0, 0.5, 0.0665], ["N", 0.1667, 0.8333, 0.0665], ["N", 0.0, 0.0, 0.0665], ["N", 0.1667, 0.3333, 0.0665], ["N", 0.3333, 0.6667, 0.0665], ["N", 0.3333, 0.1667, 0.0665], ["N", 0.5, 0.5, 0.0665], ["N", 0.6667, 0.8333, 0.0665], ["N", 0.5, 0.0, 0.0665], ["N", 0.6667, 0.3333, 0.0665], ["N", 0.8333, 0.6667, 0.0665], ["N", 0.8333, 0.1667, 0.0665], ["Ga", 0.0, 0.5, 0.1067], ["Ga", 0.1667, 0.8333, 0.1067], ["Ga", 0.0, 0.0, 0.1067], ["Ga", 0.1667, 0.3333, 0.1067], ["Ga", 0.3333, 0.6667, 0.1067], ["Ga", 0.3333, 0.1667, 0.1067], ["Ga", 0.5, 0.5, 0.1067], ["Ga", 0.6667, 0.8333, 0.1067], ["Ga", 0.5, 0.0, 0.1067], ["Ga", 0.6667, 0.3333, 0.1067], ["Ga", 0.8333, 0.6667, 0.1067], ["Ga", 0.8333, 0.1667, 0.1067], ["N", 0.1667, 0.6667, 0.1199], ["N", 0.3333, 1.0, 0.1199], ["N", 0.1667, 0.1667, 0.1199], ["N", 0.3333, 0.5, 0.1199], ["N", 0.5, 0.8333, 0.1199], ["N", 0.5, 0.3333, 0.1199], ["N", 0.6667, 0.6667, 0.1199], ["N", 0.8333, 1.0, 0.1199], ["N", 0.6667, 0.1667, 0.1199], ["N", 0.8333, 0.5, 0.1199], ["N", 0.0, 0.8333, 0.1199], ["N", 1.0, 0.3333, 0.1199], ["Ga", 0.1667, 0.6667, 0.1601], ["Ga", 0.3333, 1.0, 0.1601], ["Ga", 0.1667, 0.1667, 0.1601], ["Ga", 0.3333, 0.5, 0.1601], ["Ga", 0.5, 0.8333, 0.1601], ["Ga", 0.5, 0.3333, 0.1601], ["Ga", 0.6667, 0.6667, 0.1601], ["Ga", 0.8333, 1.0, 0.1601], ["Ga", 0.6667, 0.1667, 0.1601], ["Ga", 0.8333, 0.5, 0.1601], ["Ga", 0.0, 0.8333, 0.1601], ["Ga", 1.0, 0.3333, 0.1601], ["N", 0.0, 0.5, 0.1732], ["N", 0.1667, 0.8333, 0.1732], ["N", 0.0, 0.0, 0.1732], ["N", 0.1667, 0.3333, 0.1732], ["N", 0.3333, 0.6667, 0.1732], ["N", 0.3333, 0.1667, 0.1732], ["N", 0.5, 0.5, 0.1732], ["N", 0.6667, 0.8333, 0.1732], ["N", 0.5, 0.0, 0.1732], ["N", 0.6667, 0.3333, 0.1732], ["N", 0.8333, 0.6667, 0.1732], ["N", 0.8333, 0.1667, 0.1732], ["Ga", 0.0, 0.5, 0.2134], ["Ga", 0.1667, 0.8333, 0.2134], ["Ga", 0.0, 0.0, 0.2134], ["Ga", 0.1667, 0.3333, 0.2134], ["Ga", 0.3333, 0.6667, 0.2134], ["Ga", 0.3333, 0.1667, 0.2134], ["Ga", 0.5, 0.5, 0.2134], ["Ga", 0.6667, 0.8333, 0.2134], ["Ga", 0.5, 0.0, 0.2134], ["Ga", 0.6667, 0.3333, 0.2134], ["Ga", 0.8333, 0.6667, 0.2134], ["Ga", 0.8333, 0.1667, 0.2134], ["N", 0.1667, 0.6667, 0.2266], ["N", 0.3333, 1.0, 0.2266], ["N", 0.1667, 0.1667, 0.2266], ["N", 0.3333, 0.5, 0.2266], ["N", 0.5, 0.8333, 0.2266], ["N", 0.5, 0.3333, 0.2266], ["N", 0.6667, 0.6667, 0.2266], ["N", 0.8333, 1.0, 0.2266], ["N", 0.6667, 0.1667, 0.2266], ["N", 0.8333, 0.5, 0.2266], ["N", 0.0, 0.8333, 0.2266], ["N", 1.0, 0.3333, 0.2266], ["H", 0.3333, 1.0, 0.2475], ["H", 0.1667, 0.1667, 0.2475], ["H", 0.3333, 0.5, 0.2475], ["H", 0.5, 0.8333, 0.2475], ["H", 0.6667, 0.6667, 0.2475], ["H", 0.6667, 0.1667, 0.2475], ["H", 0.8333, 0.5, 0.2475], ["H", 0.0, 0.8333, 0.2475], ["H", 1.0, 0.3333, 0.2475], ["O", 0.037, 0.03, 0.6154], ["N", 0.4983, 0.6311, 0.7869], ["O", 0.7811, 0.5438, 0.6666], ["O", 0.1829, 0.0032, 0.6695], ["O", 0.8372, 0.0884, 0.9069], ["N", 0.1919, 0.3664, 0.9114], ["Sr", 0.9564, 0.4675, 0.6448], ["Lu", 0.2982, 0.2717, 0.9384], ["N", 0.1461, 0.3097, 0.6651], ["Lu", 0.9577, 0.1585, 0.6399], ["O", 0.5543, 0.9438, 0.6672], ["N", 0.6981, 0.8274, 0.9606], ["Lu", 0.8151, 0.8975, 0.8841], ["O", 0.3475, 0.8213, 0.7292], ["N", 0.103, 0.1933, 0.9657], ["N", 0.8257, 0.2303, 0.6677], ["O", 0.8099, 0.3797, 0.8906], ["Lu", 0.6616, 0.652, 0.9354], ["O", 0.0217, 0.022, 0.8681], ["Lu", 0.9988, 0.9588, 0.8238], ["Sr", 0.2986, 0.6003, 0.9379], ["O", 0.8555, 0.967, 0.6654], ["O", 0.9543, 0.4513, 0.7096], ["Lu", 0.9985, 0.2721, 0.9385], ["Sr", 0.0113, 0.6731, 0.936], ["Lu", 0.7295, 0.3469, 0.6966], ["O", 0.4883, 0.9482, 0.9639], ["Sr", 0.4031, 0.9995, 0.6937], ["N", 0.0858, 0.3996, 0.61], ["N", 0.2625, 0.4208, 0.7253], ["Lu", 0.1579, 0.2264, 0.7553], ["O", 0.4555, 0.49, 0.9589], ["O", 0.1688, 0.8593, 0.9627], ["Sr", 0.3517, 0.2699, 0.8133], ["O", 0.7874, 0.5887, 0.9611], ["Sr", 0.7975, 0.1688, 0.7571], ["O", 0.4439, 0.0319, 0.6148], ["O", 0.7519, 0.3529, 0.7715], ["O", 0.5706, 0.7196, 0.7275], ["Sr", 0.3508, 0.2937, 0.6913], ["Sr", 0.4525, 0.8601, 0.8827], ["Lu", 0.4801, 0.8009, 0.7596], ["O", 0.3497, 0.2695, 0.6147], ["Sr", 0.9163, 0.7927, 0.6401], ["O", 0.379, 0.2997, 0.765], ["Sr", 0.4585, 0.5197, 0.8707], ["O", 0.9323, 0.1136, 0.7206], ["Lu", 0.3304, 0.6232, 0.8126], ["O", 0.5592, 0.0777, 0.8506], ["N", 0.0474, 0.4819, 0.9567], ["O", 0.588, 0.7722, 0.9052], ["O", 0.1889, 0.9279, 0.833], ["O", 0.4517, 0.1084, 0.7891], ["Lu", 0.6034, 0.4401, 0.6394], ["Lu", 0.05, 0.701, 0.8176], ["O", 0.3724, 0.6491, 0.6165], ["Lu", 0.6915, 0.6594, 0.8142], ["Lu", 0.6667, 0.9777, 0.9393], ["O", 0.4567, 0.8072, 0.8356], ["Lu", 0.635, 0.1443, 0.6386], ["N", 0.6258, 0.1511, 0.7211], ["Sr", 0.3648, 0.6448, 0.6974], ["O", 0.3299, 0.2671, 0.8622], ["N", 0.4949, 0.5411, 0.6631], ["O", 0.7962, 0.1728, 0.9616], ["N", 0.6924, 0.6221, 0.6091], ["Lu", 0.1439, 0.2468, 0.8718], ["Sr", 0.6852, 0.3318, 0.9402], ["Sr", 0.0004, 0.5228, 0.7587], ["O", 0.1256, 0.8238, 0.6162], ["Sr", 0.7315, 0.3322, 0.8189], ["O", 0.8769, 0.7953, 0.7113], ["N", 0.8545, 0.1818, 0.8405], ["O", 0.7119, 0.344, 0.6157], ["Sr", 0.4906, 0.2279, 0.8814], ["N", 0.7582, 0.8412, 0.841], ["O", 0.5406, 0.243, 0.665], ["Lu", 0.0356, 0.3022, 0.8121], ["O", 0.9888, 0.4855, 0.8157], ["O", 0.255, 0.7897, 0.9118], ["Sr", 0.0537, 0.4887, 0.8673], ["O", 0.8471, 0.7418, 0.904], ["N", 0.6429, 0.4877, 0.8423], ["Lu", 0.2933, 0.4354, 0.6332], ["N", 0.9103, 0.7601, 0.7969], ["Lu", 0.7479, 0.1726, 0.8788], ["Lu", 0.0198, 0.9934, 0.6975], ["Sr", 0.5905, 0.7844, 0.6371], ["O", 0.0362, 0.3323, 0.7682], ["O", 0.7737, 0.0959, 0.6125], ["Sr", 0.1333, 0.8996, 0.8824], ["O", 0.6684, 0.9505, 0.7803], ["Lu", 0.4617, 0.5003, 0.7483], ["N", 0.6004, 0.438, 0.7221], ["O", 0.9959, 0.6654, 0.8618], ["Sr", 0.235, 0.9296, 0.7586], ["O", 0.5637, 0.08, 0.9117], ["N", 0.2585, 0.7591, 0.7924], ["Lu", 0.5589, 0.2625, 0.7528], ["O", 0.41, 0.1857, 0.9639], ["N", 0.094, 0.1408, 0.7987], ["O", 0.1739, 0.0714, 0.7293], ["N", 0.2181, 0.4344, 0.8401], ["Lu", 0.7352, 0.0471, 0.6924], ["Lu", 0.2493, 0.0405, 0.6291], ["Lu", 0.7816, 0.5561, 0.8773], ["O", 0.5972, 0.456, 0.9078], ["Lu", 0.35, 0.9874, 0.9389], ["O", 0.2893, 0.1067, 0.9129], ["Lu", 0.0516, 0.3293, 0.7032], ["Lu", 0.6806, 0.9683, 0.8245], ["Sr", 0.8155, 0.842, 0.7557], ["Lu", 0.6788, 0.6203, 0.6969], ["Lu", 0.3805, 0.9504, 0.8187]]}, "definitions": "The barrier for holes is the channel's valence edge less the insulator's, and that for electrons is the insulator's conduction edge less the channel's. By our own rule, the glass's valence edge passes over one filled level for every 20 anions, which in oxides usually puts it 0.2 to 0.7 eV under the highest, and with nitrogen can put it further. Its conduction edge passes over up to as many empty levels that are spread over fewer than ten atoms.", "notes_on_the_results": {"caveats": ["Half or more of this design's stacks partly crystallised, so its mean barriers aren't those of a wholly amorphous insulator."]}, "run_times": ["r²SCAN and HSE06 on the channel's crystal (4 atoms): 11 s on 16 vCPUs (Intel Xeon).", "melt, quench and vibrations of the glass with PET-MAD, 6 runs (100 atoms): 1,639 to 1,878 s each on 4 vCPUs (AMD EPYC).", "r²SCAN relaxation of the glass in the DFT code, 6 runs (100 atoms): 464 to 709 s each on 16 vCPUs (AMD EPYC, Intel Xeon).", "levels of the glass in the DFT code, once with HSE06 and twice with dielectric-dependent PBE0, 6 runs (100 atoms): 553 to 1,160 s each on 16 vCPUs (AMD EPYC, Intel Xeon).", "melt and quench of the insulator on the channel with PET-MAD, 10 runs (282 atoms): 758 to 1,729 s each on 16 vCPUs (AMD EPYC, Intel Xeon).", "r²SCAN relaxation of the stack in the DFT code, 10 runs (372 atoms): 607 to 1,514 s each on 16 vCPUs (AMD EPYC, Intel Xeon)."]}